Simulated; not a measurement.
{"formula": "ErNi2P2", "space_group": "I4/mmm", "property": "electric field gradients and quadrupole couplings", "method": {"name": "r²SCAN", "program": "our DFT code", "known_error": "In our tests on 74 crystals, 83 quadrupole couplings of various elements lay typically 10% from the measured ones, and within 25% four times in five, though small ones can be far off."}, "notes": ["The gradients are for atoms at rest. Vzz is the tensor's principal value of largest size. A coupling is the size of eQVzz/h, for the isotope's tabulated quadrupole moment Q (Stone, IAEA, INDC(NDS)-0833, 2021).", "The gradient at Ni is less sure than the known error says. In our repeats of gradients over 0.3 × 10²¹ V/m² that passed our other checks, our DFT code's and VASP's sizes differed by over a quarter at 17 of 48 sites of Ni and 12 of 44 of Ir, against 4% of all others.", "In our tests on five metals of lanthanides with 4f in the core, each relaxed in both codes, our DFT code's and VASP's gradients at atoms other than the lanthanide and Pt differed by up to a quarter, and small ones and their asymmetries by more.", "Any hyperfine field from the 4f moments of Er is left out.", "The remaining notes are on the crystal's structure and ground state.", "Er is calculated as trivalent, with its 4f electrons held in the core, so their moment and levels are left out. Its PAW file is pslibrary's, regenerated with an added f projector that was set by agreement with VASP."], "caution": "Some of these results are doubtful; see the notes after them.", "structure": {"cell": {"a": 3.838, "c": 9.266}, "sites": [["Er", "2a", 0, 0, 0], ["Ni", "4d", 0, 0.5, 0.25], ["P", "4e", 0, 0, 0.3769]], "relaxed_in": "r²SCAN", "starting_structure": "a calculated one from the Materials Project"}, "values": {"sites": {"Er": {"Vzz_1e21_V_per_m2": null}, "Ni": {"Vzz_1e21_V_per_m2": 1.17, "asymmetry": 0.0, "Vzz_axis": "along c", "isotope": "61Ni", "quadrupole_coupling_size_MHz": 4.59, "highest_NQR_line_MHz": 2.3}, "P": {"Vzz_1e21_V_per_m2": 6.05, "asymmetry": 0.0}}}, "ground_state": {"method": "r²SCAN", "program": "our DFT code", "energy_above_hull_meV_per_atom": 0, "magnetic_order_without_4f_moments": "none"}, "notes_on_the_results": {"notes": ["In 10²¹ V/m², Vzz comes out as −3.97 (asymmetry 0.00) at Er. That isn't given as a value, since the 4f electrons are frozen as a round shell, which leaves out their own gradient.", "By Löwdin's projections, Ni's d orbitals hold 8.94 electrons, and dxy + dx²−y² − (dxz + dyz)/2 − dz² is +0.06, with z along the axis of Vzz. These counts move charge from anions to cations, so they compare only between sites with like neighbours, and to about 0.03 electron. A positive imbalance makes Vzz more positive, but uneven p orbitals, which aren't counted, often outweigh it.", "At P, a coarser mesh of k-points may change the gradient by up to a quarter, or by 0.04 × 10²¹ V/m² where it is small."]}, "run_times": {"this_property": ["Our DFT code, r²SCAN single point with electric field gradients, 2 runs (5 atoms): 13 s (3,087 k-points) and 24 s (5,400 k-points) on 4 vCPUs (AMD EPYC).", "Our DFT code, r²SCAN single point (5 atoms, 1,600 k-points): 12 s on 4 vCPUs (AMD EPYC).", "Together these used 3.3 vCPU-minutes."]}}